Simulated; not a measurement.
{"formula": "LiDyW2O8", "space_group": "P2/c", "property": "Raman spectrum", "method": {"name": "harmonic modes at Γ, from force constants, Born charges and Raman tensors by perturbation theory in r²SCAN, with Placzek's formula for a powder's areas at 532 nm and 300 K, off resonance", "program": "Our DFT code, with our own scripts for the modes, their symmetries and their areas", "known_error": "In our tests on 40 insulators, half of 110 measured Raman lines were met within 1.4%, and nine in ten within 7%; the line of largest area was the one that is measured strongest in 8 of 10 crystals (whose spectra we took from memory), and no efficiency was set against a measured one."}, "notes": ["Strongest means of largest area. Widths aren't calculated, and a narrow line may stand taller.", "Only a few kinds of bond are examined in naming a mode's motion, so it may also stretch others.", "Our tests of these vibrations against measurement had no crystal with a partly filled 4f shell in the core.", "The values leave out spin–orbit coupling.", "The remaining notes are on the crystal's structure and ground state.", "Dy is calculated as trivalent, with its 4f electrons held in the core, so their moment and levels are left out. Its PAW file is pslibrary's, regenerated with an added f projector that was set by agreement with VASP.", "The gap in r²SCAN is usually too narrow, but the 4f levels that are left out, above all Pr's and Tb's, can really lie inside a wide gap, and make the real one narrower still.", "The ground state's values with spin–orbit coupling are our DFT code's without it, plus the changes that VASP finds in r²SCAN, since our DFT code can't add it with our PAW files that hold 4f electrons in the core."], "caution": "Some of these results are doubtful; see the notes after them.", "values": {"lines_allowed_by_symmetry": 36, "strongest_line_cm-1": 921, "strongest_line_percent_of_area": 30, "strongest_line_efficiency_1e-9_per_cm_per_sr": 390, "total_efficiency_1e-9_per_cm_per_sr": 1300, "lines": [{"frequency_cm-1": 69, "symmetry": "Bg", "area_percent_of_strongest": 9, "kinetic_energy_and_motion": "Dy 51%, W 36%"}, {"frequency_cm-1": 77, "symmetry": "Ag", "area_percent_of_strongest": 20, "kinetic_energy_and_motion": "Dy 75%, W 17%"}, {"frequency_cm-1": 105, "symmetry": "Ag", "area_percent_of_strongest": 8, "kinetic_energy_and_motion": "W 84%; turns W₂O₈ groups"}, {"frequency_cm-1": 114, "symmetry": "Bg", "area_percent_of_strongest": 2, "kinetic_energy_and_motion": "W 50%, Dy 36%"}, {"frequency_cm-1": 138, "symmetry": "Bg", "area_percent_of_strongest": "<1", "kinetic_energy_and_motion": "W 54%, O 35%"}, {"frequency_cm-1": 144, "symmetry": "Bg", "area_percent_of_strongest": "<1", "kinetic_energy_and_motion": "Dy 40%, O 32%, W 25%"}, {"frequency_cm-1": 145, "symmetry": "Ag", "area_percent_of_strongest": "<1", "kinetic_energy_and_motion": "O 52%, Li 29%, W 17%"}, {"frequency_cm-1": 156, "symmetry": "Ag", "area_percent_of_strongest": 2, "kinetic_energy_and_motion": "W 52%, O 39%; turns W₂O₈ groups"}, {"frequency_cm-1": 179, "symmetry": "Bg", "area_percent_of_strongest": 2, "kinetic_energy_and_motion": "O 46%, Dy 44%"}, {"frequency_cm-1": 207, "symmetry": "Bg", "area_percent_of_strongest": "<1", "kinetic_energy_and_motion": "O 61%, W 37%"}, {"frequency_cm-1": 208, "symmetry": "Ag", "area_percent_of_strongest": 16, "kinetic_energy_and_motion": "O 51%, Li 25%, W 21%"}, {"frequency_cm-1": 229, "symmetry": "Bg", "area_percent_of_strongest": "<1", "kinetic_energy_and_motion": "W 43%, O 41%; bends W₂O₈ groups"}, {"frequency_cm-1": 229, "symmetry": "Ag", "area_percent_of_strongest": 1, "kinetic_energy_and_motion": "W 69%, O 28%; bends W₂O₈ groups"}, {"frequency_cm-1": 247, "symmetry": "Ag", "area_percent_of_strongest": 8, "kinetic_energy_and_motion": "O 56%, Li 38%"}, {"frequency_cm-1": 278, "symmetry": "Bg", "area_percent_of_strongest": 2, "kinetic_energy_and_motion": "O 93%; bends W₂O₈ groups"}, {"frequency_cm-1": 287, "symmetry": "Ag", "area_percent_of_strongest": 6, "kinetic_energy_and_motion": "O 89%"}, {"frequency_cm-1": 301, "symmetry": "Bg", "area_percent_of_strongest": "<1", "kinetic_energy_and_motion": "O 96%; bends W₂O₈ groups"}, {"frequency_cm-1": 307, "symmetry": "Bg", "area_percent_of_strongest": "<1", "kinetic_energy_and_motion": "Li 78%"}, {"frequency_cm-1": 316, "symmetry": "Ag", "area_percent_of_strongest": 23, "kinetic_energy_and_motion": "O 98%; bends W₂O₈ groups"}, {"frequency_cm-1": 348, "symmetry": "Bg", "area_percent_of_strongest": 8, "kinetic_energy_and_motion": "O 89%; bends W₂O₈ groups"}, {"frequency_cm-1": 351, "symmetry": "Bg", "area_percent_of_strongest": "<1", "kinetic_energy_and_motion": "Li 80%, O 17%"}, {"frequency_cm-1": 369, "symmetry": "Ag", "area_percent_of_strongest": 2, "kinetic_energy_and_motion": "O 94%; bends W₂O₈ groups"}, {"frequency_cm-1": 432, "symmetry": "Ag", "area_percent_of_strongest": 22, "kinetic_energy_and_motion": "O 96%; bends W₂O₈ groups"}, {"frequency_cm-1": 438, "symmetry": "Bg", "area_percent_of_strongest": 3, "kinetic_energy_and_motion": "O 75%, Li 18%; bends W₂O₈ groups"}, {"frequency_cm-1": 482, "symmetry": "Bg", "area_percent_of_strongest": 2, "kinetic_energy_and_motion": "O 98%; bends W₂O₈ groups"}, {"frequency_cm-1": 488, "symmetry": "Ag", "area_percent_of_strongest": 9, "kinetic_energy_and_motion": "O 99%; bends W₂O₈ groups"}, {"frequency_cm-1": 551, "symmetry": "Bg", "area_percent_of_strongest": 2, "kinetic_energy_and_motion": "O 100%; stretches W–O antisymmetrically"}, {"frequency_cm-1": 555, "symmetry": "Ag", "area_percent_of_strongest": 9, "kinetic_energy_and_motion": "O 100%; stretches W–O antisymmetrically"}, {"frequency_cm-1": 704, "symmetry": "Bg", "area_percent_of_strongest": 12, "kinetic_energy_and_motion": "O 97%; stretches W–O"}, {"frequency_cm-1": 705, "symmetry": "Ag", "area_percent_of_strongest": 23, "kinetic_energy_and_motion": "O 98%; stretches W–O"}, {"frequency_cm-1": 718, "symmetry": "Bg", "area_percent_of_strongest": 3, "kinetic_energy_and_motion": "O 94%; stretches W–O"}, {"frequency_cm-1": 734, "symmetry": "Ag", "area_percent_of_strongest": 11, "kinetic_energy_and_motion": "O 95%; stretches W–O"}, {"frequency_cm-1": 793, "symmetry": "Ag", "area_percent_of_strongest": 6, "kinetic_energy_and_motion": "O 90%; stretches W–O antisymmetrically"}, {"frequency_cm-1": 798, "symmetry": "Bg", "area_percent_of_strongest": 15, "kinetic_energy_and_motion": "O 90%; stretches W–O antisymmetrically"}, {"frequency_cm-1": 907, "symmetry": "Bg", "area_percent_of_strongest": 4, "kinetic_energy_and_motion": "O 96%; stretches W–O"}, {"frequency_cm-1": 921, "symmetry": "Ag", "area_percent_of_strongest": 100, "kinetic_energy_and_motion": "O 96%; stretches W–O"}], "optical_modes_by_where_symmetry_allows_them": {"Raman": "17Ag + 19Bg", "infrared": "16Au + 17Bu"}, "mean_electronic_permittivity": 4.06}, "structure": {"cell": {"a": 4.983, "b": 5.837, "c": 10.857, "beta": 113.33}, "sites": [["Li", "2e", 0, 0.2567, 0.25], ["Dy", "2f", 0.5, 0.6968, 0.25], ["W", "4g", 0.2659, 0.1817, 0.0185], ["O", "4g", 0.1445, 0.1089, 0.5946], ["O", "4g", 0.2259, 0.3724, 0.1374], ["O", "4g", 0.2893, 0.3711, 0.894], ["O", "4g", 0.3561, 0.0832, 0.3854]], "relaxed_in": "r²SCAN", "starting_structure": "a calculated one from the Materials Project"}, "ground_state": {"method": "r²SCAN", "program": "our DFT code", "energy_above_hull_meV_per_atom": 0, "magnetic_order_without_4f_moments": "none"}, "notes_on_the_results": {"notes": ["In the vibration at 921 cm⁻¹, with the largest move of an atom taken as 0.1 Å, the first-order changes of length include +0.01 to +0.11 Å for W–O (1.78 to 2.08 Å long, and changing most at 1.78), −0.04 to −0.02 Å for Li–O (2.07 to 2.08 Å long) and −0.07 to −0.04 Å for Dy–O (2.21 to 2.37 Å long, and changing most at 2.37).", "For the three strongest lines, the sites with at least 15% of the kinetic energy are: O2 (49%) and O3 (40%) in the Ag line at 921 cm⁻¹; O1 (66%) and O4 (29%) in the Ag line at 705 cm⁻¹; O3 (33%), O2 (29%) and O4 (23%) in the Ag line at 316 cm⁻¹. An element's sites are numbered in the structure's order.", "The lowest frequency is too near zero to tell whether the crystal would distort, since for such a vibration a real one under 21 cm⁻¹ can't be told from an imaginary one.", "An imaginary mode, Bu at 11i cm⁻¹, isn't Raman-active, and so isn't among the lines.", "Its harmonic spectrum, by frozen waves, leaves it unsettled whether any mode is imaginary. The lowest came out at 12i cm⁻¹ at Γ."]}, "run_times": {"this_property": ["Our DFT code, r²SCAN DFPT Γ-point phonons, permittivity and Born charges with their ground state (24 atoms, 36 k-points): 12 min on 16 vCPUs (AMD EPYC).", "Our DFT code, r²SCAN DFPT Raman tensors and χ⁽²⁾ with their ground state (24 atoms, 24 k-points, 144-point k-mesh for the field's response in a reduced basis): 25 min on 16 vCPUs (Intel Xeon).", "Together these used 9.6 vCPU-hours."]}}